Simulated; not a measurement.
{"formula": "Nb12PtZn3", "space_group": "Pmmm", "property": "relaxed structure and formation energy", "method": {"name": "r²SCAN", "program": "dft", "known_error": "On alloys and other crystals with few anions or none in our tests, it missed measured formation enthalpies by 0.05 eV per atom and volumes by 1.5% on average. Its competing phases and elements may have used any of our builds. Put on one zero, their energies agreed within 0.13 meV per atom in nine of ten, but about one magnetic run in fifty ended in another state."}, "notes": ["A learned potential took the relaxation's first steps, and DFT finished it. No distortion of lower symmetry was looked for, except any that an order of spins or orbitals brings, so the crystal may be unstable against one.", "The values with spin–orbit coupling rest on a further run, with no atom moved. All the others leave it out.", "The hull is built from a list of measured and predicted phases of these elements, in the same method. Most of those were relaxed by a learned potential and then loosely by DFT, which in a few left the potential's cell as it was.", "In our tests the cohesive energies of 22 transition metals missed by 0.4 eV per atom on average, and a compound carries its elements' errors in proportion.", "The states at the Fermi level are averaged over about 0.1 eV.", "A label such as Nb1 counts that element's sites, in the structure's order.", "The formation energy is relative to bcc Nb, fcc Pt and hcp Zn.", "Our list of phases has no other structure of this formula, so none was compared."], "values": {"formation_energy_eV_per_atom": -0.147, "energy_above_hull_meV_per_atom": 50, "cohesive_energy_eV_per_atom": 5.6, "band_gap_eV": 0.0, "states_at_fermi_level_per_eV_per_atom": 0.98, "unenhanced_sommerfeld_coefficient_mJ_per_K2_per_mol_of_atoms": 2.31, "density_g_per_cm3": 9.13, "volume_Å3_per_atom": 17.12, "magnetic_order": "none", "formation_energy_with_spin_orbit_eV_per_atom": -0.15, "band_gap_with_spin_orbit_eV": 0.0, "states_at_fermi_level_with_spin_orbit_per_eV_per_atom": 0.99, "dimensions_of_bonding": 3, "is_polar": false, "nearest_neighbours_Å": {"Nb–Nb": 2.5, "Nb–Pt": 2.86, "Nb–Zn": 2.87}, "neighbours": {"Nb1 and Nb3": "10 Nb (2 at 2.50 to 2.59 and 8 at 3.14 to 3.18 Å), 2 Pt at 2.86 to 2.88 Å and 2 Zn at 2.89 to 2.90 Å", "Nb2 and Nb4": "10 Nb (2 at 2.56 to 2.64 and 8 at 3.13 to 3.17 Å) and 4 Zn at 2.87 to 2.89 Å", "Nb5": "10 Nb (2 at 2.55 to 2.60 and 8 at 3.13 to 3.18 Å), 3 Zn (1 at 2.87 and 2 at 2.88 Å) and 1 Pt at 2.89 Å", "Pt": "12 Nb (4 at 2.86, 4 at 2.88 and 4 at 2.89 Å) [icosahedron]", "Zn1 and Zn2": "12 Nb at 2.87 to 2.90 Å [icosahedron]"}, "lowest_mixture_of_other_formulas": [{"formula": "Nb7Pt", "space_group": "F4_132", "share_of_atoms": 0.5, "formation_energy_eV_per_atom": -0.252, "structure_is_from": "our own calculations"}, {"formula": "Nb6Zn7", "space_group": "R-3m", "share_of_atoms": 0.348, "formation_energy_eV_per_atom": -0.204, "structure_is_from": "the Materials Project"}, {"formula": "Nb", "share_of_atoms": 0.152}], "energy_above_that_mixture_meV_per_atom": 50}, "structure": {"cell": {"a": 5.153, "b": 5.145, "c": 10.33}, "sites": [["Nb", "2m", 0, 0.2507, 0], ["Nb", "2n", 0, 0.251, 0.5], ["Nb", "2s", 0.5, 0, 0.1211], ["Nb", "2s", 0.5, 0, 0.3723], ["Nb", "4x", 0.2523, 0.5, 0.2515], ["Pt", "1f", 0.5, 0.5, 0], ["Zn", "1h", 0.5, 0.5, 0.5], ["Zn", "2q", 0, 0, 0.2501]], "relaxed_in": "r²SCAN", "before_relaxation": {"source": "a calculated one from the Alexandria database", "space_group": "Pmmm", "cell": {"a": 5.196, "b": 5.197, "c": 10.363}, "sites": [["Nb", "2m", 0, 0.2515, 0], ["Nb", "2n", 0, 0.2517, 0.5], ["Nb", "2s", 0.5, 0, 0.1222], ["Nb", "2s", 0.5, 0, 0.3734], ["Nb", "4x", 0.2511, 0.5, 0.2511], ["Pt", "1f", 0.5, 0.5, 0], ["Zn", "1h", 0.5, 0.5, 0.5], ["Zn", "2q", 0, 0, 0.2505]]}}, "notes_on_the_results": {"notes": ["No lower state came from starting with parallel or opposed spins."]}, "run_times": {"relaxation_and_ground_state": ["The learned potential PET-MAD, first guess at the structure, which DFT may not use (16 atoms): 11 s on 4 vCPUs (AMD EPYC).", "r²SCAN single point, 4 runs (16 atoms): from 19 s (144 k-points, light settings) to 38 s (48 k-points, spin-polarised) on 4 vCPUs (Intel Xeon), summing to 96 s.", "r²SCAN single point, 19 runs: from 8 s (16 atoms, 144 k-points, spin-polarised, light settings) to 49 s (32 atoms, 64 k-points, spin-polarised, light settings) on 16 vCPUs, summing to 4.8 min.", "r²SCAN relaxation (16 atoms, 144 k-points, 6 steps): 12 s on 16 vCPUs (AMD EPYC).", "r²SCAN single point with band energies (16 atoms, 180 k-points, bands at 170 k-points): 17 s on 16 vCPUs (AMD EPYC).", "r²SCAN single point with density of states (16 atoms, 64 k-points, 512-point k-mesh for the density of states): 22 s on 16 vCPUs (Intel Xeon).", "r²SCAN+SOC single point with density of states (16 atoms, 64 k-points, 512-point k-mesh for the density of states): 63 s on 16 vCPUs (Intel Xeon).", "Together these used 1.9 vCPU-hours."]}}